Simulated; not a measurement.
{"formula": "BaCrSn2F8", "space_group": "P-1", "property": "band gap and magnetic moments under pressure", "method": {"name": "r²SCAN+U+rVV10 (U = 1 eV on Cr), from cells of slightly less and more volume with the shape and atoms relaxed, at 0 K", "program": "dft", "known_error": "In our tests of r²SCAN on nine mostly stiff crystals without moments, the gap's dE/d ln V was on average 1.0 eV from the measured one and its dE/dP 7 meV per GPa, though a soft crystal's error per GPa can be many times that, and those tests say nothing of a magnet's slopes."}, "notes": ["The slopes leave out spin–orbit coupling, which can change them.", "The remaining notes are on the crystal's structure and ground state.", "In our tests on five chlorides and bromides, the gap in r²SCAN with a U was up to 1.5 eV too narrow. We have tested no fluoride, whose gap may be several eV too narrow.", "r²SCAN+U+rVV10 can choose the wrong magnetic order, or give one to a crystal that really has none."], "caution": "The crystal's structure or ground state is in some doubt; see the notes after the results.", "structure": {"cell": {"a": 4.199, "b": 6.333, "c": 7.556, "alpha": 79.88, "beta": 68.04, "gamma": 87.25}, "sites": [["Ba", "1a", 0, 0, 0], ["Cr", "1b", 0, 0, 0.5], ["Sn", "2i", 0.3545, 0.4952, 0.2651], ["F", "2i", 0.2227, 0.8522, 0.6679], ["F", "2i", 0.1153, 0.404, 0.8117], ["F", "2i", 0.2984, 0.8655, 0.2792], ["F", "2i", 0.5243, 0.7009, -0.0297]], "relaxed_in": "r²SCAN+U+rVV10 (U = 1 eV on Cr)", "starting_structure": "a calculated one from the Alexandria database"}, "values": {"gap_slope_with_pressure_meV_per_GPa": -94.1, "gap_slope_with_log_volume_eV": 3.71, "least_direct_gap_slope_with_log_volume_eV": 3.57, "log_moment_slope_with_log_volume": -0.01, "hydrostatic_bulk_modulus_GPa": 39.5}, "ground_state": {"method": "r²SCAN+U+rVV10", "program": "dft", "energy_above_hull_meV_per_atom": 74, "band_gap_eV": 2.68, "band_gap_with_spin_orbit_eV": 2.67, "magnetic_order": "antiferromagnetic"}, "notes_on_the_results": {"notes": ["With 2% less and more volume (steps of 0.02 in ln V), and the shape and atoms relaxed, in the same magnetic order, the pressure changes by +0.85 and −0.73 GPa, which is a bulk modulus of 39.5 GPa. Each 1% of volume changes a by 0.30%, b by 0.29% and c by 0.25%, and the angles too.", "The r²SCAN+U+rVV10 gap changes by −76 meV when squeezed and by +72 meV when stretched, so dE/d ln V is 3.71 eV and dE/dP is −94.1 meV per GPa.", "The least direct gap changes by −73 meV when squeezed and by +69 meV when stretched, so its dE/d ln V is 3.57 eV and its dE/dP is −90.4 meV per GPa.", "The integral of the spin density's size, which is 0.34 μB per atom, changes by +0.02% when squeezed and by −0.03% when stretched, so d ln m/d ln V is −0.01.", "The remaining notes are on the crystal's structure and ground state.", "The crystal's relaxation moved far from the starting structure.", "The crystal's strongest bonds, judged by their lengths, formed layers before its relaxation, and now form a three-dimensional network."]}, "run_times": {"this_property": ["r²SCAN+U+rVV10 relaxation in a fixed cell, 9 runs (24 atoms, 120 k-points, spin-polarised): from 49 s to 66 s (both of those: 5 steps) on 16 vCPUs, summing to 8.5 min.", "r²SCAN+U+rVV10 single point with band energies, 3 runs (24 atoms, 120 k-points, bands at 78 k-points, spin-polarised): 28 to 86 s each on 16 vCPUs, summing to 2.5 min.", "Together these used 2.9 vCPU-hours."]}}